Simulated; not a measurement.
{"formula": "GeO2", "space_group": "I-42d", "property": "refractive index and optical absorption", "method": {"name": "r²SCAN by independent particles, moved to HSE06's gap, without excitons, local fields, phonons or spin–orbit coupling", "program": "dft", "known_error": "In our tests on 54 crystals with direct gaps over 1.2 eV, it missed the refractive index measured below the gap by 3% on average, while Abbe numbers were about a quarter too high, and absorption near the edge was often only half the measured."}, "notes": ["The remaining notes are on the crystal's structure and ground state.", "The gap in r²SCAN is typically 20 to 30% too narrow, by our tests."], "values": {"refractive_index_at_long_wavelengths": 1.6, "electronic_permittivity": 2.55, "refractive_index_at_589_nm": 1.61, "refractive_index_at_589_nm_by_polarisation": {"across c": 1.62, "along c": 1.59}, "birefringence_at_long_wavelengths": 0.028, "birefringence_at_589_nm": 0.028, "abbe_number": 51, "onset_of_direct_absorption_at_1_per_μm_eV": 6.1, "onset_above_band_gap_eV": 0.32, "onset_of_direct_absorption_at_10_per_μm_eV": 6.46, "direct_absorption_at_589_nm_per_μm": 0, "efficiency_of_an_ideal_solar_cell_0.5_μm_thick_by_direct_absorption_percent": 0.0}, "measured": ["Measured on GeO2 (P42/mnm): electronic permittivity 4.4 (along c).", "Measured on GeO2 (P42/mnm): electronic permittivity 4.1 (in the basal plane).", "Measured on GeO2 (amorphous): refractive index 1.607 (at 589 nm).", "Measured on GeO2 (α-quartz type, P3121): refractive index 1.695 (in the basal plane).", "Measured on GeO2 (quartz type, P3121): refractive index 1.724 (single crystal, at 589 nm, along c).", "Measured on GeO2 (amorphous): refractive index 1.603 (at 656 nm).", "Measured on GeO2 (P3221): refractive index 1.695 (single crystal, at 589 nm, in the basal plane, polarizing microscope).", "Measured on GeO2 (α-quartz type, P3121): refractive index 1.735 (along c).", "Measured on GeO2 (hexagonal, P3121): size of the birefringence 0.04."], "structure": {"cell": {"a": 5.053, "c": 7.52}, "sites": [["Ge", "4a", 0, 0, 0], ["O", "8d", 0.1487, 0.25, 0.125]], "relaxed_in": "r²SCAN", "starting_structure": "a calculated one from the Open Quantum Materials Database"}, "ground_state": {"method": "r²SCAN", "program": "dft", "energy_above_hull_meV_per_atom": 73, "magnetic_order": "none"}, "notes_on_the_results": {"notes": ["Every transition is moved up by 1.24 eV, which makes the least direct gap 6.05 eV, as in HSE06. The band gap in HSE06 is 5.78 eV, and without phonons nothing is absorbed between the two.", "The transition across r²SCAN's least direct gap, at Γ, is weak: its Kane energy 2|p|²/m is 0.50 eV, as a mean over polarisations (0.75 across c and 0.00 along c). That is summed over the 2 transitions within about 0.03 eV of the lowest. The first transition at that point whose mean Kane energy is 1 eV or more lies 0.06 eV higher.", "Some polarisation reaches 1 per μm at 6.08 eV, and at 6.18 eV all of them do, a spread of 0.10 eV. By axis, it is first reached at 6.18 eV across c and 6.08 eV along c.", "Up to 13 eV, the mean ε₂, smoothed, has peaks of 2.2 at 8.3 eV, 4.0 at 11.5 eV and 3.3 at 12.0 eV.", "The onsets share the error of HSE06's gap. In our tests on crystals other than halides to which it gave 4 to 6 eV, HSE06 missed 14 measured band gaps by 0.4 eV on average, nearly always too narrow, and 28 edges of absorption by as much, either way.", "The remaining notes are on the crystal's structure and ground state.", "The crystal lies 73 meV per atom above another structure of this formula, one from the Materials Project in space group P4_2/mnm."]}, "run_times": {"this_property": ["HSE06 single point with band energies (6 atoms, 75 k-points, bands at 5 k-points): 11 s on 16 vCPUs (AMD EPYC).", "r²SCAN single point with independent-particle optics, 2 runs (6 atoms, 200 k-points): 7 s (1 k-point for the optics, 13 empty bands) and 40 s (21 empty bands) on 4 vCPUs (AMD EPYC).", "Together these used 6.1 vCPU-minutes."]}}